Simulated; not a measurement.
{"property": "formation energy and charge levels of a defect in a 2D semiconductor or insulator", "host": "monolayer MoS₂ (2H) under 2% biaxial tension", "formula": "MoS2", "defect": "Se on a site of S", "symbol": "Se_S", "series": ["Atoms on a site of S, in monolayer MoS₂ under 2% biaxial tension, with what is put in changing", "Se_S in monolayer MoS₂, with the biaxial strain changing"], "method": "Plane-wave PAW DFT in our DFT code, on a free-standing monolayer that repeats only in its plane, with no symmetry and no vibrations. r²SCAN+rVV10 made 49 rough relaxations in a cell of 48 sites at one k-point, from different sites, remade bonds, random moves and net spins, and from the lowest neutral shapes among 120 relaxations in a learned potential. The search had no starts from the learned potential PET-MAD. In 3,051 other cases its starts gave a neutral form over 0.1 eV (4% of a typical gap) below the other first starts' in 1.0%, and such a form of another defect in 2.4%. That test covered only neutral states. r²SCAN+rVV10 relaxed the lowest few at each charge in the main cell of 108 sites at Γ, and HSE06, which has no dispersion here, relaxed the lowest few of those, and each charge's shape at the next. r²SCAN+rVV10 also tried HSE06's lowest. rev-vdW-DF2 relaxed only r²SCAN+rVV10's lowest, or failing that HSE06's. Each of these three functionals has its own lattice, which is strained and held. Forces were brought under 0.025 eV/Å. The charges from −2 to +2 were tried. The screened hybrid is a single point on HSE06's structure. It is r²SCAN with a share of exact exchange that follows the sheet's calculated screening, from 6% at short range to 100% at long range. Spin–orbit coupling is only in the values that name it, which are single points with any moment along the normal. Each listed charge's lowest state in the main cell was tested by our DFT code's search for lower electronic states. A charged cell is corrected to a lone defect by our own form of the dielectric-slab correction (after Komsa and others, Phys. Rev. X 4, 031044), with r²SCAN+rVV10's static polarisabilities and the far atoms' potentials.", "lab_check_and_known_error": "This kind missed its lab check for levels, sites and ionisation energies, and passed it for the type of doping. The levels were measured by tunnelling in Mo and W dichalcogenides on substrates, while these sheets are free, and are themselves uncertain by 0.1 to 0.35 eV. With spin–orbit shifts added, HSE06's one-electron levels missed 21 measured depths by 0.30 eV on average (14% of the gap, against a mark of 10%), mostly by being shallower, and ordered 87% of clearly different pairs rightly. Its charge transition levels missed 12 by 0.29 eV (15%), the screened hybrid's by 0.27 (14%), and both ordered only 55% rightly. HSE06 had the measured type of doping in 24 of 26 cases, and the site, shape or spin in 10 of 14, some of them measured on thicker crystals, and two hosts' ionisation energies missed by 3% on average. Before doubtful measurements were set aside those were 25 of 29, 10 of 15 and, for three hosts, 6%. No formation energy was checked against a measurement. In r²SCAN+rVV10, and mostly in Mo and W dichalcogenides, a cell about twice as large moved formation energies and levels by 0.02 eV on average (under 1% of the mean energy or gap), though a shallow carrier's can move by 0.2. In that functional VASP repeated 49 formation energies to 0.02 eV on average (0.7% of their mean size), and 99 levels to under 0.01 eV (0.3% of the gap). In 59 cases from across this kind, a search with three times the starts found an HSE06 state that was over 0.1 eV lower (4% of a typical gap) at 10 of 195 charges, by up to 0.85 eV, though at none in a Mo or W dichalcogenide.", "definitions": "A defect counts as named while its guests stay near their sites and no other atom leaves its own by most of a bond. Other defects of the same atoms, such as swaps, weren't searched in full. Charge transition levels are thermodynamic, between the lowest shapes and spins found at each charge, and include the weakly screened energy of charging a sheet in vacuum. Of the band gaps, only the screened hybrid's and G₀W₀'s have that energy too, so a level just beyond another method's edge (a negative depth) can be inside a free sheet's gap. The screened hybrid's depths can be a few tenths of an eV too large, as its gap is mostly wider than G₀W₀'s and lacks spin–orbit coupling. A substrate or a dielectric would narrow the gap, and make donors and acceptors shallower. A carrier spreads over the cell if its mean weight on the outer half of the atoms is over 60% of that on all. A charge that is only such a carrier isn't counted, and a method that doesn't hold a charge has no value for its levels. A defect that is positive at mid-gap acts as a donor, and one that is negative as an acceptor, while a neutral one may still be a deep trap. There two charges are given where a level lies within 0.1 eV, and a neutral defect's spread carrier counts as given up. The screening length is 2π times the in-plane polarisability. One-electron levels are Kohn–Sham eigenvalues above that method's valence band, aligned by the far atoms with no charge correction. They're among the ten bands on either side of the last filled one, less those that spread over the cell. Without spin or spin–orbit coupling each holds two electrons. HSE06's solid reservoirs have r²SCAN+rVV10's cells, which are scaled to its own minimum unless they hold layers, chains or molecules. In a limit that is rich in one of the host's elements, the monolayer sets the other's, and no further compound is considered. A method in which the monolayer is unstable against its elements has no such limits. Heights count from the bent sheet, and nearest atoms are in Å from the defect's middle, with z along the normal. Moments are Hirshfeld's. A small v is a vacancy.", "notes": ["At the charge +2, r²SCAN+rVV10 didn't hold a further hole at the defect.", "At the charge +1, r²SCAN+rVV10 didn't hold a further hole at the defect.", "At the charge -1, r²SCAN+rVV10 didn't hold a further electron at the defect.", "At the charge -2, r²SCAN+rVV10 didn't hold a further electron at the defect."], "host_values": {"lattice_constants_Å": {"HSE06": [3.213], "r²SCAN+rVV10": [3.236], "rev-vdW-DF2": [3.233]}, "bonds_in_HSE06_Å": {"Mo–S": [2.4]}, "band_gap_eV": {"HSE06": 1.75, "screened hybrid": 2.24, "r²SCAN+rVV10": 1.29, "rev-vdW-DF2": 1.31, "r²SCAN+rVV10 with spin–orbit coupling": 1.29}, "valence_band_from_the_vacuum_eV": {"HSE06": -6.28, "screened hybrid": -6.51, "r²SCAN+rVV10": -6.02, "rev-vdW-DF2": -6.06, "r²SCAN+rVV10 with spin–orbit coupling": -6.01}, "static_screening_length_in_r²SCAN+rVV10_Å": 43.9, "formation_energy_eV_per_formula_unit": {"HSE06": -2.88, "r²SCAN+rVV10": -2.74, "rev-vdW-DF2": -2.64}}, "formation_energy_when_neutral_eV": {"from solid Se (P3_121) and α-S": {"HSE06": 0.23, "r²SCAN+rVV10": 0.29, "rev-vdW-DF2": 0.34}, "on the two limits": "They are lower bounds, since a guest's own compounds with the host's elements may form first, which can raise them by several eV.", "Mo-rich, with Se from solid Se (P3_121)": {"HSE06": -1.21, "r²SCAN+rVV10": -1.08, "rev-vdW-DF2": -0.98}, "S-rich, with Se from solid Se (P3_121)": {"HSE06": 0.23, "r²SCAN+rVV10": 0.29, "rev-vdW-DF2": 0.34}}, "charge_with_the_Fermi_level_at_mid_gap": {"HSE06": "0", "screened hybrid": "0", "r²SCAN+rVV10": "0", "rev-vdW-DF2": "0"}, "charges_stable_within_the_gap": {"HSE06": [0], "screened hybrid": [0]}, "charge_transition_levels": [], "agreement_of_the_methods": "HSE06, r²SCAN+rVV10 and rev-vdW-DF2 agree on the sign of the formation energy from the elements, and span 0.11 eV, or 32% of the largest. HSE06, screened hybrid, r²SCAN+rVV10 and rev-vdW-DF2 agree on its charge at mid-gap.", "states": [{"charge": 0, "method": "HSE06", "net_spin_μB": 0, "structure": "One Se lies 0.17 Å outwards from a site of S, with 3 Mo at 2.52 Å.", "Bader_charges_e": ["Se -0.46"], "one_electron_levels_in_the_gap_eV": {"HSE06": [], "r²SCAN+rVV10 with spin–orbit coupling": []}, "nearest_atoms": ["Se 0.00 0.00 1.72", "Mo 0.00 -1.88 0.03", "Mo -1.63 0.94 0.03", "Mo 1.63 0.94 0.03", "S 0.00 0.00 -1.46", "S 1.62 -2.80 1.55", "S 3.24 0.00 1.55", "S -3.24 0.00 1.54", "S -1.62 -2.80 1.55", "S -1.62 2.80 1.54", "S 1.62 2.80 1.55"]}], "run_times": ["r²SCAN+rVV10 single point in our DFT code (48 atoms): 21 s on 4 vCPUs (Intel Xeon).", "r²SCAN+rVV10 rough relaxations of the search, up to eight in turn, in our DFT code, 13 runs (48 atoms): 19 to 680 s each on 4 vCPUs (AMD EPYC, AMD EPYC 9755, Intel Xeon).", "relaxations with a learned potential, and not DFT (48 atoms): 7 s on one shared H100.", "r²SCAN+rVV10 single point in our DFT code, 3 runs (108 atoms): 36 to 196 s each on 16 vCPUs (AMD EPYC 9755, Intel Xeon).", "r²SCAN+rVV10 relaxation in our DFT code, 7 runs (108 atoms): 76 to 251 s each on 16 vCPUs (AMD EPYC 9755, Intel Xeon 6975P-C).", "HSE06 single point in our DFT code (108 atoms): 9 s on one H200.", "HSE06 relaxation in our DFT code (108 atoms): 12 s on one H100.", "HSE06 search for a lower electronic state in our DFT code (108 atoms): 37 s on one H100.", "r²SCAN+rVV10 search for a lower electronic state in our DFT code (108 atoms): 586 s on 16 vCPUs (AMD EPYC 9755).", "screened hybrid single point in our DFT code (108 atoms): 485 s on 16 vCPUs (AMD EPYC).", "screened hybrid single point with a search for a lower electronic state in our DFT code (108 atoms): 34 s on one H100.", "rev-vdW-DF2 single point in our DFT code (108 atoms): 69 s on 16 vCPUs (Intel Xeon).", "rev-vdW-DF2 relaxation with a search for a lower electronic state in our DFT code (108 atoms): 87 s on 16 vCPUs (AMD EPYC 9755).", "r²SCAN+rVV10 spin–orbit single point in our DFT code (108 atoms): 188 s on 32 vCPUs (Intel Xeon).", "r²SCAN+rVV10 spin–orbit single point with a search for a lower electronic state in our DFT code (108 atoms): 16 s on one H100."]}